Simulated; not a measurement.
{"material": "amorphous SiO₂/largely crystalline HfO₂ with an oxide layer of 50% Al and 50% Lu", "family": "dipole layers between amorphous silica and largely crystalline hafnia", "design": {"dopant": "Al", "codopant": "Lu", "share": 50}, "added_cations_1e14_per_cm2": {"Al": 3.63, "Lu": 3.63}, "method": "Learned potentials made this structure. NEP89 quenched the two films, and PET-MAD relaxed them, and then, with every mass set to 25 u, melted the middle of the stack at 5000 K, held it at 3200 K for 4.5 ps, cooled it to 1400 K in 9 ps and then to 100 K, and relaxed it. r²SCAN at 500 eV (PAW, Γ point, dipole correction) then relaxed it for up to 12 steps, towards 0.12 eV/Å. Atoms tagged 0 stayed where the potentials put them, and those tagged 2 moved as one body. The undoped stacks' and crystalline oxides' values were calculated beforehand in the DFT code, with the same PAW files. A threshold shift is the vacuum step of a blank, which is the same stack with a layer of HfO₂, less this stack's.", "check_against_measurements": "This method missed its check: for six elements, differences between mean shifts were 0.32 V off, where 0.25 was allowed and predicting no change gives 0.44. That supports a large change's direction, and not its size. The other quantities are unchecked. Measured with Al alone, in other stacks: +40 mV for each 10¹⁴/cm² (Suarez-Segovia et al., IEEE Electron Device Letters), and +0.12 V for 0.56 nm of its oxide (Zheng et al., IEEE Transactions on Electron Devices, 2022). No measured shift was compared for Lu.", "limits": "There is no silicon channel, gate metal or fixed charge, and the layer was put at the interface by hand. The potentials have no explicit long-range electrostatics. PET-MAD's energies favour large dipoles more than r²SCAN's do, so it probably exaggerates differences between layers. The slab's free faces can set its gap. The melt's height is fixed by an assumed volume for each oxide, which the added thickness mostly repeats.", "note": "This is one small glass. Its step scatters from glass to glass by 0.6 to 1.2 V, depending on the layer, so only the mean of many is a prediction. A state's shares are as the DFT code divides it among the atoms, and another division would give other shares.", "zero_of_the_shifts": "The blank only adds HfO₂ to HfO₂, which should shift nothing, yet its vacuum step lies 0.26 ± 0.05 V from that of the stack with no layer, for an unknown cause. So the zero of these shifts is unsure by about that much, and those from the blank were mostly more negative than the measured ones. This layer's mean shift is negative from the blank and positive from the stack with no layer, so the calculation doesn't show which way it moves a threshold.", "threshold_shift_of_all_cells_V": {"mean": -0.135, "standard_error": 0.084, "cells": 128, "mean_from_the_stack_with_no_layer": 0.13}, "r2SCAN": {"vacuum_step_hafnia_less_silica_eV": -3.752, "slab_gap_eV": 1.924, "highest_filled_state_shares": {"O": 0.91, "Si": 0.03, "Hf": 0.0, "Al": 0.0, "Lu": 0.06}, "lowest_empty_state_shares": {"O": 0.43, "Si": 0.0, "Hf": 0.57, "Al": 0.0, "Lu": 0.0}, "threshold_shift_V": 2.077, "largest_force_left_eV_per_angstrom": 0.11, "dopants": {"Al": {"effective_coordination_number": 4.58, "oxygen_bond_angstrom": 1.831, "share_of_its_oxygens_on_Si": 0.29, "share_of_its_oxygens_on_Hf": 0.82}, "Lu": {"effective_coordination_number": 4.52, "oxygen_bond_angstrom": 2.162, "share_of_its_oxygens_on_Si": 0.74, "share_of_its_oxygens_on_Hf": 0.37}}, "Si_O_Si_bridges": 40, "oxygens_on_one_Si": 16, "O_O_bonds": 0}, "structure_from_the_learned_potentials": {"cell_angstrom": [10.5, 10.5, 29.0], "elements": "O O O Si O O O Si Si Si O O O O Si O O O O O O O O O O Si Si O O O Si Si O Si O O Si O O O Si Si Si O Si O O Si O O O O O O O O Si O Si O O Si Si O Si O Si Si O Si O O O Hf O O Hf O O Hf O O O Hf O O Hf Hf Hf O O Hf Hf O O O Hf Hf O O O O O O O Hf O Hf Hf Hf O O O O O O O Hf O O Hf O O Hf O Hf O O O Hf Hf O Hf O O O O O O O O Hf Hf O O O O O Al O Al O O Al O Lu Lu O Lu Lu O Al O O", "tags": "10011101101011011000001010011010111000100000101001110010001011000011011122122111111212222111221121222212211112121222111122112111111121211222212111111111111111111111", "positions_angstrom": [[9.582, 7.721, 14.564], [8.244, 7.063, 5.265], [1.873, 1.411, 7.084], [7.262, 4.9, 16.143], [0.328, 7.124, 12.457], [2.149, 6.28, 10.303], [1.326, 9.439, 7.354], [6.897, 2.344, 10.941], [9.586, 2.534, 9.697], [7.905, 9.722, 8.561], [10.124, 2.028, 13.51], [9.821, 8.393, 6.544], [7.388, 3.292, 12.112], [1.113, 9.701, 19.847], [4.308, 3.884, 6.474], [1.01, 0.119, 12.597], [5.902, 3.134, 9.941], [9.495, 9.501, 8.89], [7.973, 9.884, 5.35], [5.726, 4.216, 5.75], [7.394, 2.097, 5.618], [3.8, 10.243, 7.579], [9.202, 8.242, 17.255], [7.485, 3.846, 7.667], [7.45, 5.96, 9.391], [7.238, 3.66, 6.054], [0.405, 1.994, 6.834], [0.129, 2.121, 10.87], [4.709, 6.549, 16.252], [1.698, 5.361, 7.82], [9.33, 6.724, 13.162], [2.68, 9.256, 8.201], [3.377, 2.571, 19.073], [3.589, 8.995, 11.178], [8.179, 1.815, 10.079], [7.784, 0.582, 7.68], [1.443, 4.853, 6.29], [3.001, 4.612, 5.779], [3.522, 3.863, 10.708], [8.394, 4.509, 5.276], [8.338, 4.94, 8.525], [3.43, 1.327, 7.474], [1.965, 6.646, 8.76], [0.536, 7.417, 8.817], [5.247, 0.44, 12.781], [4.382, 4.26, 8.078], [9.342, 4.136, 9.556], [0.031, 8.687, 7.946], [7.431, 8.528, 7.522], [2.728, 9.484, 9.85], [3.891, 10.306, 12.137], [4.85, 8.039, 11.019], [0.649, 3.451, 6.197], [0.347, 5.81, 5.487], [7.128, 9.438, 9.898], [4.195, 2.248, 6.387], [9.213, 5.822, 5.802], [9.158, 5.789, 7.429], [3.035, 3.877, 12.278], [9.852, 1.128, 5.954], [2.221, 5.284, 12.582], [0.719, 1.681, 12.33], [8.248, 0.815, 6.126], [3.086, 7.684, 8.141], [8.273, 8.459, 6.107], [10.147, 2.132, 8.229], [1.788, 6.628, 11.831], [4.394, 3.328, 9.443], [3.798, 1.894, 8.946], [8.488, 7.865, 15.813], [2.514, 8.084, 12.13], [4.212, 3.846, 13.34], [9.179, 1.087, 21.459], [5.255, 9.924, 22.16], [3.963, 7.623, 18.354], [3.981, 2.781, 23.357], [5.454, 6.244, 21.847], [9.572, 1.103, 17.322], [9.576, 7.901, 20.944], [9.86, 3.054, 17.592], [8.627, 4.055, 16.377], [6.498, 9.53, 20.061], [3.671, 4.973, 18.225], [2.875, 7.806, 23.104], [9.111, 9.91, 19.419], [1.087, 4.457, 21.664], [5.348, 2.711, 21.817], [7.808, 1.044, 22.995], [0.417, 6.453, 21.647], [6.093, 1.081, 11.586], [8.919, 3.993, 21.166], [4.808, 3.221, 17.827], [2.634, 4.46, 22.966], [3.436, 9.761, 23.552], [1.531, 8.204, 17.728], [7.3, 6.935, 20.87], [0.016, 2.655, 21.924], [2.321, 0.953, 19.588], [6.054, 8.192, 22.649], [6.903, 6.032, 23.344], [3.841, 4.364, 21.321], [6.369, 4.43, 21.44], [8.394, 2.777, 18.976], [8.769, 9.565, 22.957], [1.18, 8.402, 22.194], [8.186, 7.815, 19.168], [5.951, 2.725, 19.562], [2.734, 7.028, 16.435], [7.36, 4.549, 19.609], [8.03, 7.666, 22.518], [4.957, 9.652, 16.352], [9.177, 2.714, 23.476], [8.652, 5.894, 18.897], [1.504, 2.79, 23.529], [1.605, 6.215, 23.408], [1.159, 0.798, 21.988], [1.697, 0.67, 17.815], [5.346, 9.324, 18.305], [5.196, 1.496, 14.073], [3.726, 9.907, 19.432], [10.266, 9.894, 21.395], [3.908, 7.834, 21.445], [6.488, 7.657, 18.097], [6.503, 0.482, 15.541], [6.192, 0.101, 23.735], [2.284, 4.282, 19.579], [5.694, 2.191, 16.394], [1.012, 2.514, 20.068], [2.036, 2.62, 12.541], [2.496, 8.188, 19.546], [7.603, 0.874, 19.435], [2.908, 8.205, 14.89], [7.941, 4.358, 22.842], [7.625, 6.454, 15.834], [6.472, 0.983, 21.43], [1.11, 4.076, 17.942], [1.736, 5.549, 15.768], [6.702, 2.796, 23.325], [9.333, 6.09, 22.854], [3.858, 0.985, 21.481], [4.06, 6.072, 23.366], [0.168, 9.906, 17.577], [2.734, 1.18, 23.128], [6.777, 0.286, 17.781], [0.506, 2.704, 15.868], [6.353, 4.769, 17.554], [0.267, 10.156, 15.508], [8.104, 7.289, 12.331], [10.04, 1.276, 15.194], [3.523, 3.327, 16.066], [4.874, 3.14, 14.79], [5.579, 5.753, 19.72], [6.456, 4.199, 14.928], [5.151, 6.256, 18.062], [7.363, 8.97, 15.534], [8.399, 3.391, 13.818], [5.286, 8.16, 14.927], [1.734, 6.342, 20.049], [6.867, 7.522, 10.627], [1.119, 8.972, 13.81], [8.222, 1.367, 15.039], [1.837, 3.874, 16.201], [5.958, 9.786, 13.678], [9.316, 5.215, 13.616]]}, "structure_after_r2SCAN": {"cell_angstrom": [10.5, 10.5, 29.0], "elements": "O O O Si O O O Si Si Si O O O O Si O O O O O O O O O O Si Si O O O Si Si O Si O O Si O O O Si Si Si O Si O O Si O O O O O O O O Si O Si O O Si Si O Si O Si Si O Si O O O Hf O O Hf O O Hf O O O Hf O O Hf Hf Hf O O Hf Hf O O O Hf Hf O O O O O O O Hf O Hf Hf Hf O O O O O O O Hf O O Hf O O Hf O Hf O O O Hf Hf O Hf O O O O O O O O Hf Hf O O O O O Al O Al O O Al O Lu Lu O Lu Lu O Al O O", "tags": "10011101101011011000001010011010111000100000101001110010001011000011011122122111111212222111221121222212211112121222111122112111111121211222212111111111111111111111", "positions_angstrom": [[9.628, 7.792, 14.411], [8.244, 7.063, 5.265], [1.873, 1.411, 7.084], [7.336, 4.974, 15.962], [0.294, 7.144, 12.298], [2.19, 6.249, 10.279], [1.326, 9.439, 7.354], [6.901, 2.344, 10.848], [9.617, 2.563, 9.675], [7.905, 9.722, 8.561], [10.179, 2.058, 13.375], [9.821, 8.393, 6.544], [7.317, 3.257, 12.077], [1.145, 9.832, 19.601], [4.308, 3.884, 6.474], [1.074, 0.152, 12.462], [5.94, 3.152, 9.846], [9.495, 9.501, 8.89], [7.973, 9.884, 5.35], [5.726, 4.216, 5.75], [7.394, 2.097, 5.618], [3.8, 10.243, 7.579], [9.259, 8.324, 17.067], [7.485, 3.846, 7.667], [7.437, 5.939, 9.39], [7.238, 3.66, 6.054], [0.405, 1.994, 6.834], [0.232, 2.193, 10.791], [4.775, 6.662, 16.041], [1.698, 5.361, 7.82], [9.34, 6.748, 13.056], [2.68, 9.256, 8.201], [3.408, 2.706, 18.852], [3.577, 8.991, 11.165], [8.238, 1.814, 10.095], [7.784, 0.582, 7.68], [1.443, 4.853, 6.29], [3.001, 4.612, 5.779], [3.551, 3.896, 10.661], [8.394, 4.509, 5.276], [8.338, 4.94, 8.525], [3.43, 1.327, 7.474], [1.965, 6.646, 8.76], [0.536, 7.417, 8.817], [5.266, 0.482, 12.646], [4.382, 4.26, 8.078], [9.346, 4.157, 9.564], [0.031, 8.687, 7.946], [7.431, 8.528, 7.522], [2.739, 9.492, 9.851], [3.884, 10.276, 12.157], [4.838, 8.03, 11.071], [0.649, 3.451, 6.197], [0.347, 5.81, 5.487], [7.111, 9.466, 9.894], [4.195, 2.248, 6.387], [9.213, 5.822, 5.802], [9.158, 5.789, 7.429], [3.067, 3.926, 12.213], [9.852, 1.128, 5.954], [2.196, 5.291, 12.553], [0.804, 1.718, 12.227], [8.248, 0.815, 6.126], [3.086, 7.684, 8.141], [8.273, 8.459, 6.107], [10.147, 2.132, 8.229], [1.774, 6.618, 11.773], [4.412, 3.324, 9.409], [3.798, 1.894, 8.946], [8.52, 7.942, 15.638], [2.497, 8.072, 12.089], [4.273, 3.965, 13.237], [9.23, 1.203, 21.22], [5.307, 10.04, 21.92], [4.018, 7.734, 18.148], [4.033, 2.897, 23.118], [5.506, 6.36, 21.608], [9.629, 1.185, 17.228], [9.634, 8.007, 20.719], [9.931, 3.144, 17.435], [8.685, 4.123, 16.235], [6.475, 9.657, 19.863], [3.702, 5.124, 17.992], [2.926, 7.923, 22.864], [9.129, 9.976, 19.242], [1.138, 4.573, 21.425], [5.4, 2.827, 21.578], [7.86, 1.16, 22.756], [0.469, 6.57, 21.408], [6.015, 1.089, 11.39], [8.98, 4.12, 20.939], [4.846, 3.346, 17.604], [2.686, 4.576, 22.727], [3.487, 9.878, 23.313], [1.578, 8.281, 17.531], [7.356, 7.037, 20.638], [0.068, 2.771, 21.685], [2.359, 1.077, 19.314], [6.106, 8.309, 22.409], [6.955, 6.148, 23.105], [3.892, 4.48, 21.082], [6.421, 4.546, 21.201], [8.411, 2.884, 18.78], [8.82, 9.682, 22.718], [1.232, 8.518, 21.955], [8.25, 7.898, 18.938], [5.969, 2.841, 19.357], [2.784, 7.076, 16.261], [7.4, 4.658, 19.378], [8.081, 7.782, 22.279], [4.998, 9.737, 16.137], [9.229, 2.83, 23.237], [8.724, 5.982, 18.681], [1.555, 2.906, 23.29], [1.657, 6.332, 23.169], [1.21, 0.914, 21.749], [1.771, 0.762, 17.55], [5.389, 9.423, 18.078], [5.221, 1.55, 13.922], [3.754, 10.04, 19.173], [10.318, 10.01, 21.156], [3.96, 7.95, 21.206], [6.545, 7.758, 17.906], [6.557, 0.542, 15.353], [6.244, 0.217, 23.495], [2.324, 4.419, 19.326], [5.735, 2.27, 16.227], [0.999, 2.621, 19.8], [2.122, 2.635, 12.516], [2.547, 8.32, 19.312], [7.668, 0.974, 19.199], [2.922, 8.291, 14.755], [7.992, 4.474, 22.603], [7.706, 6.519, 15.68], [6.523, 1.099, 21.191], [1.163, 4.214, 17.711], [1.787, 5.629, 15.538], [6.754, 2.913, 23.086], [9.385, 6.206, 22.615], [3.91, 1.101, 21.242], [4.111, 6.188, 23.127], [0.225, 9.981, 17.371], [2.786, 1.297, 22.888], [6.839, 0.356, 17.57], [0.544, 2.767, 15.71], [6.404, 4.876, 17.36], [0.283, 10.225, 15.348], [8.048, 7.284, 12.316], [10.086, 1.342, 15.037], [3.564, 3.414, 15.888], [4.949, 3.201, 14.629], [5.618, 5.872, 19.496], [6.525, 4.262, 14.768], [5.215, 6.379, 17.837], [7.39, 9.033, 15.379], [8.464, 3.421, 13.681], [5.235, 8.255, 14.64], [1.786, 6.468, 19.826], [6.849, 7.53, 10.569], [1.106, 9.004, 13.658], [8.282, 1.45, 14.934], [1.873, 3.956, 15.961], [6.091, 9.883, 13.512], [9.39, 5.248, 13.531]]}, "run_times": ["melt and quench of 2 cells with the learned potential PET-MAD, 64 runs (164 atoms): 1,995 to 9,779 s each on 4 vCPUs (AMD EPYC, Intel Xeon).", "r²SCAN relaxation, 128 runs (164 atoms): 112 to 1,323 s each on 16 vCPUs (AMD EPYC, Intel Xeon).", "HSE06 single point, 4 runs (164 atoms): 465 to 847 s each on 16 vCPUs (AMD EPYC, Intel Xeon)."]}